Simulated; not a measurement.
{"formula": "CsC10", "space_group": "Im-3", "property": "lattice thermal conductivity", "of": {"temperature_K": 300}, "method": {"name": "the phonons' Boltzmann equation with three-phonon, four-phonon and isotope scattering, and wave-like tunnelling between branches, on forces from r²SCAN", "program": "The DFT code, phono3py 4.13 and FourPhonon 1.3, with our own scripts for the force constants", "known_error": "In our test of r²SCAN near 300 K on 44 crystals that are bonded in three dimensions, it lay typically 13% above single crystals' measured values and 50% above polycrystals', and one in ten was off by a factor of 2."}, "notes": ["The conductivity is a mean over directions, for the perfect lattice as it is at 0 K, whether or not that survives to this temperature.", "The force constants were fitted to the forces in 22 randomly displaced supercells, with Born charges found by perturbation theory with r²SCAN.", "The strongest bonds set the cubic forces' share, which says little of a loosely held atom.", "The carriers' medians are weighted by the heat that each mode carries, and that of the free path needn't be the product of the other two. These medians follow whichever modes still carry the heat, so more scattering can raise them.", "Branches are counted from the lowest at each wavevector.", "The phonons' mesh has 125 wavevectors, and a listed mode's share of the heat is that of all its equivalent wavevectors together. The modes nearest Γ also stand for the longer waves that the mesh misses, so their shares, and those of the lowest frequencies, depend on the mesh.", "Tunnelling between branches is in the conductivity, and is left out of the shares of the heat and of the medians.", "Wavevectors q are in the reciprocal axes of the conventional cell."], "caution": "Some of these results are doubtful; see the notes after them.", "values": {"conductivity_W_per_m_K": 1.3, "isotopically_pure_conductivity_W_per_m_K": 1.5, "conductivity_in_100_nm_grains_W_per_m_K": 1.1, "frequency_below_which_heat_is_carried_in_100_nm_grains_cm-1": {"50%": 46, "90%": 80}, "percent_of_heat_by_the_lowest_three_branches_in_100_nm_grains": 45, "lattice_thermal_diffusivity_mm2_per_s": 0.99, "isochoric_heat_capacity_MJ_per_m3_K": 1.35, "heat_carriers": {"median_free_path_nm": 21, "median_speed_km_per_s": 1.4, "median_lifetime_ps": 16, "percent_of_heat_capacity_that_carries_half_the_heat": 2.3}, "frequency_below_which_heat_is_carried_cm-1": {"50%": 42, "90%": 75}, "percent_of_heat_by_frequency_cm-1": {"0 to 50": 58, "50 to 100": 36, "100 to 150": 0, "150 to 200": 0, "200 to 250": 0, "250 to 300": 4, "over 300": 2}, "percent_of_heat_by_branch": {"1": 16, "2": 15, "3": 18, "4": 4, "5": 0, "6": 0, "7 to 198": 47}, "modes_that_carry_the_most_heat": [{"branch": 3, "at": "q = (1/5, 1/5, 0)", "equivalent_wavevectors": 12, "frequency_cm-1": 30, "speed_km_per_s": 3.4, "lifetime_ps": 16, "percent_of_heat": 15.4}, {"branch": 2, "at": "q = (1/5, 1/5, 0)", "equivalent_wavevectors": 12, "frequency_cm-1": 18, "speed_km_per_s": 2.1, "lifetime_ps": 16, "percent_of_heat": 5.7}, {"branch": 1, "at": "q = (1/5, 1/5, 0)", "equivalent_wavevectors": 12, "frequency_cm-1": 17, "speed_km_per_s": 2.0, "lifetime_ps": 17, "percent_of_heat": 5.5}, {"branch": 2, "at": "q = (2/5, 1/5, 1/5)", "equivalent_wavevectors": 24, "frequency_cm-1": 30, "speed_km_per_s": 1.7, "lifetime_ps": 12, "percent_of_heat": 4.4}, {"branch": 1, "at": "q = (2/5, 1/5, 1/5)", "equivalent_wavevectors": 24, "frequency_cm-1": 28, "speed_km_per_s": 1.6, "lifetime_ps": 14, "percent_of_heat": 4.0}, {"branch": 17, "at": "q = (2/5, 2/5, 0)", "equivalent_wavevectors": 12, "frequency_cm-1": 65, "speed_km_per_s": 1.6, "lifetime_ps": 22, "percent_of_heat": 3.5}, {"branch": 7, "at": "q = (2/5, 1/5, 1/5)", "equivalent_wavevectors": 24, "frequency_cm-1": 46, "speed_km_per_s": 0.95, "lifetime_ps": 25, "percent_of_heat": 2.9}, {"branch": 17, "at": "q = (3/5, 2/5, 1/5)", "equivalent_wavevectors": 24, "frequency_cm-1": 65, "speed_km_per_s": 1.2, "lifetime_ps": 17, "percent_of_heat": 2.8}], "heat_capacity_weighted_anharmonic_linewidth_percent_of_frequency": 0.57, "cubic_forces_at_classical_thermal_displacements_percent_of_harmonic": 9, "four_phonon_percent_of_heat_carrying_phonons_scattering": 8, "tunnelling_percent_of_conductivity": 23}, "structure": {"cell": {"a": 11.861}, "sites": [["Cs", "12e", 0.2222, 0, 0.5], ["C", "24g", 0, 0.06, 0.2937], ["C", "48h", 0.0607, 0.2185, 0.1949], ["C", "48h", 0.0984, 0.1206, 0.2559]], "relaxed_in": "r²SCAN", "starting_structure": "a measured one from the Crystallography Open Database"}, "ground_state": {"method": "r²SCAN", "program": "dft", "energy_above_hull_meV_per_atom": 249, "magnetic_order": "none"}, "notes_on_the_results": {"notes": ["The conductivity would be 12% higher without four-phonon scattering, and 2% higher in the relaxation-time approximation.", "Our own correction for the longest sound waves, which phono3py's mesh samples poorly, gives 11% of the conductivity.", "The grains' walls are taken to scatter every phonon. The conductivity in grains includes 0.31 W/(m K) of tunnelling, which was calculated again with the walls' scattering added to the modes' widths.", "Tunnelling isn't calculated again for the mean values without four-phonon scattering and with one isotope of each element, but is held at 0.31 W/(m K).", "By the fitted force constants, the lowest optical mode at Γ is 43 cm⁻¹, with 100% of its kinetic energy on Cs; and the lowest mode of the waves that double the cell, at N, is 36 cm⁻¹, moving the atoms mostly across the wavevector, with 76% of its kinetic energy on Cs and 24% on C. Under 40 cm⁻¹ the fit can be off by tens of cm⁻¹, and can hide a weak instability. A mode can be low because its atoms are heavy, so these shares needn't show which atom is held most loosely.", "The fitted force constants give no imaginary phonon.", "Its harmonic spectrum, by frozen waves, leaves it unsettled whether any mode is imaginary.", "The remaining notes are on the crystal's structure and ground state.", "At its size, the gap in r²SCAN is typically 20 to 40% too narrow, by our tests, and can be under half the real one."]}, "run_times": {"this_property": ["Drawing of randomly displaced supercells: 3 s on 4 vCPUs (AMD EPYC).", "r²SCAN single point, 26 runs: from 11 s (198 atoms, 2 k-points) to 1.7 min (330 atoms, 2×2×2 k-mesh) on 16 vCPUs, summing to 16 min.", "r²SCAN DFPT permittivity and Born charges with their ground state (66 atoms, 4×4×4 k-mesh, further k-points of its own for the field's response): 1.8 min on 16 vCPUs (Intel Xeon).", "phono3py and FourPhonon, phonon Boltzmann transport with three-phonon scattering and randomly sampled four-phonon processes, after a fit of force constants to given forces (66 atoms, 125 three-phonon q-points): 14 min on 16 vCPUs (AMD EPYC).", "Together these used 8.5 vCPU-hours."]}}